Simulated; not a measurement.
{"property": "adsorption energy beyond DFT", "adsorbate": "ZrCl4", "adsorbate_name": "zirconium tetrachloride", "adsorbate_formula": "Cl4Zr", "surface": "bare monoclinic HfO₂(-111)", "series": ["Adsorption of compounds of Zr on bare monoclinic HfO₂(-111), changing the ligands", "Adsorption of the compounds MCl4 on bare monoclinic HfO₂(-111), changing the central atom M", "Adsorption of ZrCl4 on bare oxides, changing the oxide", "Adsorption of ZrCl4 on bare HfO₂, changing its form and face", "Adsorption of ZrCl4 on monoclinic HfO₂(-111), changing how the surface is ended"], "definition": "The energy of the slab with one adsorbate, less those of the relaxed clean slab and the free adsorbate, so that a negative one means binding. It has no zero-point, thermal or spin–orbit term.", "slab": "The slab was cut from the bulk crystal, with 3 trilayers, of which the lowest is held. Its back is bare and relaxed. Its cell has 72 O and 36 Hf, and one adsorbate on one side, which is 0.76 per nm².", "structures": "A value beyond DFT is from single points on r²SCAN+rVV10's lattice and structures, and not at its own minimum. The structure with the adsorbate is the lowest found in which it stays whole, from poses that learned potentials proposed. Its Zr is bonded to 2 O of the surface; 2 of its Cl are each bonded to 1 Hf of the surface; 1 of its Cl is bonded to 2 Hf of the surface.", "methods": {"RPA": "Exact exchange and the RPA's correlation on PBEsol's orbitals, with PAW, cutoffs of 570 eV for the orbitals and 200 eV for the response, and the DFT code's own corrections for that cutoff and for the mesh. It takes the whole slab, without spin, in a cell 24 Å high, with the Γ point, and the free adsorbate in a box. rSE adds renormalised single excitations.", "the functionals": "Plane-wave PAW DFT, with a dipole correction and Gaussian smearing of 0.01 eV, extrapolated to none. r²SCAN+rVV10 relaxed the slabs at a cutoff of 570 eV with the Γ point. rev-vdW-DF2, RPBE-D3, HSE06-D3 and ωB97M-V are self-consistent single points on those structures, at 510 eV (570 for ωB97M-V). D3 is the dftd3 library's, with zero damping for RPBE and Becke–Johnson damping for HSE06. The free adsorbate is in a box, at Γ. The DFT code's cutoffs are the middle of a smooth edge, and its single points have its search for lower electronic states. The slab's runs have no spin, and that with the adsorbate was tested for a magnetic state."}, "known_errors": {"beyond DFT": "This sort of face and adsorbate is unchecked against measurements. Against 13 measured energies of small molecules on bare TiO₂, RPA+rSE erred by 0.23 eV (29%) on average, nearly all by binding too strongly, which missed our marks; RPA erred by 0.06 eV (8%) on average, which met our marks; r²SCAN+rVV10 erred by 0.14 eV (18%) in the same cases. rSE can overshoot in bonds to a metal with an empty d shell. In 76 adsorptions on covalent faces, mostly weak ones (with a median of 0.4 eV), correcting a cluster to CCSD(T) moved RPA+rSE by 0.03 eV (6%) on average, and the RPA alone lay 0.09 eV (17%) from the result. In tests of convergence alone, a finer mesh or a higher response cutoff moved the RPA by 0.01 eV (1%) on average.", "the functionals": "Against 25 measured energies of small molecules on bare MgO, TiO₂ and ZnO, r²SCAN+rVV10 passed our check. It missed them by 0.12 eV on average (20% of their mean), always binding too strongly, and changes between like cases by 0.08 eV (23%). The other methods' errors in the energies were 9% in rev-vdW-DF2, 17% in RPBE-D3, 24% in HSE06-D3 and 19% in ωB97M-V. None of those adsorbates had Cl or Zr, so this case counts as unchecked. In 76 adsorptions of molecules on silicon and, less often, its oxide and nitride, mostly weak ones, the mean differences from our values corrected to CCSD(T) were 8% (0.05 eV) for r²SCAN+rVV10, 10% for rev-vdW-DF2, 12% for ωB97M-V, 15% for RPBE-D3 and 17% for HSE06-D3. In 70 random cases, two searches that were at least as thorough as this one differed by over 0.05 eV in five (by up to 1.2 eV, or about 50%), and in a sixth only one of them found a minimum with the molecule whole. So a lower structure is missed in a few per cent or more. In 25 cases, 1.3 to 2 times the area moved the energy by 0.02 eV on average (1%), and 0.19 at most. In 27 cases on nine crystalline faces, a slab half as thick again moved it by 0.01 eV on average (1%) and 0.08 at most, but on rutile TiO₂(110) the thickness moved it by up to 0.3 eV (12%)."}, "doubts": ["Some of these results are doubtful; see the notes after them."], "adsorption_energy_eV": {"RPA+rSE": -3.6, "RPA": -3.28, "r²SCAN+rVV10": -3.5, "rev-vdW-DF2": -2.93, "RPBE-D3": -2.52, "HSE06-D3": -3.76, "ωB97M-V": -3.78}, "agreement": "All the methods agree on the sign.", "parts_of_RPA+rSE_eV": {"without_correlation": -1.58, "RPA_correlation": -1.7, "single_excitations": -0.32}, "structure": {"about": "In Å, from the slab's nearest atom, with z along the outward normal.", "cell_ang": [[11.87, 0.0, 0.0], [-4.945, 11.033, 0.0], [0.0, 0.0, 30.0]], "adsorbate": ["Zr 1.56 -0.05 1.25", "Cl 1.25 2.49 1.22", "Cl 4.00 0.66 1.58", "Cl 0.86 -0.48 3.45", "Cl 1.53 -2.86 1.03"], "nearest_atoms_of_the_slab": ["O 0.00 0.00 0.00", "O 2.61 -0.73 -0.45", "Hf 1.51 3.11 -1.42", "Hf 4.02 0.74 -1.16", "Hf 0.88 -4.19 -1.40", "O 2.85 -4.73 -0.77", "O -0.46 2.49 -1.23", "O 3.52 2.75 -0.79", "Hf 3.95 -2.85 -0.87", "O -0.33 -2.39 -1.44", "Hf 0.94 -0.85 -1.74", "O 2.10 -2.61 -2.20", "O 5.14 -1.10 -1.00", "O 0.39 4.86 -1.14", "O 1.92 1.13 -2.01", "O 6.02 1.24 -1.26", "O -1.02 -4.70 -0.92"]}, "notes_on_the_results": {"doubts": ["It counts as whole, but has 1 Zr–Cl bond stretched by over 18%, and so has gone part of the way to a reaction."]}, "run_times": ["the RPA on PBEsol's orbitals, in the DFT code (113 atoms): 77 s on one H200.", "the RPA on PBEsol's orbitals, in the DFT code (108 atoms): 78 s on one H100.", "the RPA on PBEsol's orbitals, for the free adsorbate, in the DFT code (5 atoms): 24 s on one H200."]}